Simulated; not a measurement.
{"formula": "CuP4Se3I", "space_group": "Cmce", "property": "orbital make-up of the electronic states", "method": {"name": "r²SCAN+rVV10, with Löwdin's projections of the states", "program": "our DFT code", "known_error": "In our tests on 61 crystals, our DFT code and VASP agreed within 0.05 eV on a centre and 1 point on a share nine times in ten, but another choice of orbitals often changes a share by 10 to 60% of itself, and typically moves a centre by 0.1 eV, or by 0.3 for an early metal's d and 0.7 for a metal's p."}, "notes": ["Our DFT code projects the states on free atoms' orbitals, made orthogonal by Löwdin's method, and our own script averages over energy, so counts and shares are approximate.", "A shell's centre is the mean energy of the middle 80% of its filled states, over all its element's atoms, and its marks are the means around their 10% and 90% points. Its count includes its share of the bonds, so a formally empty shell has one too.", "Energies are from the valence-band top, and states are counted down to −12 eV, or −17 for P 3p, Se 4p and I 5p. A shell may have gaps between its marks, so its centre is a mean and needn't be a level. Weight in a distant band can pull a mark far out, and the centre too.", "The shares of the highest filled and the lowest empty state are means over any states that are degenerate with them. Those within 0.3 eV can differ, since a flatter band nearby can outweigh that state.", "The rest of the states lies in shells that aren't named, such as most elements' outer s, or in no orbital, as between the atoms. Most metals' empty p shells aren't projected on, so their neighbours' counts and shares take in part of that weight.", "These states are calculated without spin–orbit coupling, which would split I 5p and Se 4p.", "The remaining notes are on the crystal's structure and ground state.", "r²SCAN binds monovalent Cu in halides too weakly against divalent Cu and the metal, by 0.3 to 0.5 eV for each Cu atom in our tests against measurement. So it makes the real CuCl, CuBr and CuI unstable, and halides with less Cu too stable.", "r²SCAN+rVV10 puts Cu's and Ag's filled d levels too high, so such a compound's gap is typically 0.6 to 1.1 eV too narrow, and can close."], "values": {"filled_shells": {"Cu 3d": {"electrons_per_atom": 9.7, "centre_eV": -2.16, "lower_mark_eV": -3.6, "upper_mark_eV": -0.8}, "P 3p": {"electrons_per_atom": 3.2, "centre_eV": null, "lower_mark_eV": null, "upper_mark_eV": -1.3}, "Se 4p": {"electrons_per_atom": 4.2, "centre_eV": null, "lower_mark_eV": null, "upper_mark_eV": -1.1}, "I 5p": {"electrons_per_atom": 5.5, "centre_eV": -2.13, "lower_mark_eV": -4.0, "upper_mark_eV": -0.5}}, "shares_within_0.3_eV_of_the_valence_band_top_percent": {"I 5p": 38, "Cu 3d": 30, "P 3p": 15, "Se 4p": 11, "the rest": 5}, "shares_within_0.3_eV_of_the_conduction_band_bottom_percent": {"Se 4p": 44, "P 3p": 26, "I 5p": 3, "Cu 3d": 1, "the rest": 26}, "shares_of_the_highest_filled_state_percent": {"I 5p": 46, "Cu 3d": 26, "P 3p": 13, "Se 4p": 12, "the rest": 3}, "shares_of_the_lowest_empty_state_percent": {"Se 4p": 45, "P 3p": 24, "I 5p": 2, "Cu 3d": 1, "the rest": 27}}, "structure": {"cell": {"a": 7.731, "b": 22.562, "c": 10.627}, "sites": [["Cu", "8d", 0.1978, 0, 0], ["P", "8f", 0, 0.1161, 0.2862], ["P", "8f", 0, 0.2201, 0.5304], ["P", "16g", 0.1437, 0.0805, 0.4557], ["Se", "8f", 0, 0.215, 0.3174], ["Se", "16g", 0.2234, 0.1586, 0.5728], ["I", "8f", 0, 0.0337, 0.8132]], "relaxed_in": "r²SCAN+rVV10", "starting_structure": "a calculated one from the Materials Project"}, "ground_state": {"method": "r²SCAN+rVV10", "program": "our DFT code", "energy_above_hull_meV_per_atom": 29, "magnetic_order": "none"}, "notes_on_the_results": {"notes": ["Part of P 3p lies far down, among the s bands, which pull its lower mark down to −11.3 eV, and can pull its centre too, which comes out at −4.36 eV, so neither is given as a value.", "Part of Se 4p lies far down, among the s bands, which pull its lower mark down to −7.8 eV, and can pull its centre too, which comes out at −3.34 eV, so neither is given as a value."]}, "run_times": {"this_property": ["Our DFT code, r²SCAN+rVV10 single point with density of states (36 atoms, 48 k-points, 384-point k-mesh for the density of states): 5.8 min on 16 vCPUs (Intel Xeon)."]}}